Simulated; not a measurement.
{"formula": "CaSnO3", "space_group": "Pnma", "property": "relaxed structure and ground state", "method": {"name": "SCAN", "program": "VASP 6.6.1", "in_general": "The crystal is relaxed with density functional theory in VASP, a plane-wave PAW code, using SCAN, a meta-GGA functional, with spin. DFT starts from a learned potential's guess (PET-MAD or PET-OMat) where that lies near the starting structure, and from the starting structure too where the guess goes far. A few collinear magnetic orders are tried wherever a moment survives, and the relaxation keeps the starting symmetry unless such an order lowers it. All this is at 0 K, for perfectly ordered crystals, without zero-point energy, spin–orbit coupling, a Hubbard U or long-range dispersion forces. VASP gives the energies, forces and stresses, and our own optimiser moves the atoms and the cell, with the stress corrected for the finite cutoff."}, "structure": {"cell": {"a": 5.675, "b": 7.887, "c": 5.502}, "sites": [["Ca", "4c", 0.0538, 0.25, 0.486], ["Sn", "4a", 0, 0, 0], ["O", "4c", 0.4605, 0.25, 0.604], ["O", "8d", 0.2005, 0.5545, 0.6968]], "relaxed_in": "SCAN", "starting_structure": "a measured one from the Crystallography Open Database", "before_relaxation": {"space_group": "Pnma", "cell": {"a": 5.681, "b": 7.906, "c": 5.532}, "sites": [["Ca", "4c", 0.0509, 0.25, 0.4869], ["Sn", "4a", 0, 0, 0], ["O", "4c", 0.4615, 0.25, 0.5994], ["O", "8d", 0.2019, 0.5514, 0.6992]]}}, "values": {"volume_Å3_per_atom": 12.31, "density_g_per_cm3": 5.58, "formation_energy_eV_per_atom": -2.484, "band_gap_eV": 3.21, "least_direct_gap_eV": 3.33, "magnetic_order": "none"}, "measured": ["Measured at an unlisted temperature: a = 5.681 Å, b = 7.906 Å and c = 5.532 Å (Vegas et al., Acta Crystallographica B, 1986; COD 9015404). The relaxed volume is 0.9% smaller. In the measured cell, the relaxed fractional coordinates put every atom within 0.03 Å of its measured place."], "notes_on_the_results": {"notes": ["Relaxed CaSnO₃: space group Pnma, 20 atoms in the primitive cell, 12.31 Å³ per atom, 5.58 g/cm³", "Neighbours: Ca has 8 O at 2.32 to 2.79 Å [1 more O at 3.29 Å]. Sn has 6 O (4 at 2.06 and 2 at 2.07 Å) [SnO₆ octahedron]. O1 has 2 Sn at 2.07 Å (145° apart) and 2 Ca at 2.32 and 2.40 Å. O2 has 2 Sn at 2.06 Å (147° apart) and 3 Ca (1 at 2.34, 1 at 2.62 and 1 at 2.79 Å). The shortest Ca–Sn distance is 3.21 Å, Ca–Ca 3.85 Å and Sn–Sn 3.94 Å.", "Formation energy: −2.484 eV per atom, from fcc Ca (space group Fm-3m), grey Sn (space group Fd-3m) and O₂ molecules.", "Magnetism: no moments survive from a start with parallel spins.", "Band gap (SCAN): 3.21 eV, indirect, from the zone-boundary point k = (0.5, 0, 0.5) to Γ. The least direct gap is 3.33 eV, at Γ. Here k is in the reciprocal axes of the conventional cell."]}, "run_times": {"this_calculation": ["VASP, SCAN single point (20 atoms, 24 k-points, spin-polarised, light settings): 9.3 min on 4 vCPUs (AMD EPYC).", "VASP, SCAN single point (20 atoms, 90 k-points): 6.4 min on 16 vCPUs (Intel Xeon).", "The learned potential PET-OMat, finite-difference Hessian to precondition DFT's relaxation (20 atoms): 8 s on 4 vCPUs (Intel Xeon).", "VASP, SCAN relaxation (20 atoms, 24 k-points, 3 steps): 6.7 min on 16 vCPUs (Intel Xeon).", "VASP, SCAN single point with band energies (20 atoms, 36 k-points, bands at 79 k-points): 12 min on 16 vCPUs (Intel Xeon).", "Together these used 7.3 vCPU-hours."]}}